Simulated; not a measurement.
{"material": "LaNi2Sn2", "space_group": "P4/nmm (129)", "method": "Plane-wave PAW DFT in our DFT code, on a perfect, fully ordered crystal, which may really be disordered, or stable only at another pressure or temperature. The main method, r²SCAN, relaxed it at 0 K within its space group, and searched its primitive cell for a lower electronic or magnetic state. Its Fermi surface is in r²SCAN, PBEsol, LAK (the meta-GGA of Lebeda, Aschebrock and Kümmel), HSE06 and r²SCAN with spin–orbit coupling, all from that structure and any moments, with no further search. Spin–orbit coupling is left out unless it's named. The interpolated bands were cut into sheets at a row of energies, for a thermal mean at 295 K, and Chambers's formula was summed over the electrons' semiclassical orbits on them, without magnetic breakdown. Except in any section on phonons, the scattering isn't calculated. Every state is assumed to have either the same mean free path λ or the same relaxation time, whose size then cancels from the weak-field Hall coefficient. In PBEsol and r²SCAN with spin–orbit coupling the sheets are the program's coarser ones, since the run with the usual ones failed. The Hall tensors for assumed scattering in PBEsol and r²SCAN with spin–orbit coupling, at 295 K, and any bands' parts of them, come instead from further runs, in which our own code summed the weak-field limit of Chambers's formula over the sheets' triangles, with no orbits. Those sheets were cut at the usual accuracy, though in r²SCAN with spin–orbit coupling without the program's optional refinement.", "definitions": "The Hall tensor R is that of E = (R B) × J, and is negative for electrons. Its mean is a third of its trace. The Hall density is 1/|eR|, from that mean, and counts the carriers only for a single round pocket. ρλ is the resistivity times an equal path, and its mean is that of the mean conductivity. The Hall mobility is the size of the mean R over the mean resistivity, so in an anisotropic metal it mixes directions. It's left out where the anisotropy is extreme, or puts it above the mobility for every choice of axes. The ballistic conductance is per area of the named plane. x lies along a, y in the plane of a and b, and z at right angles to both.", "tests": "Our tests, as shares of a Hall tensor's largest component (or of 0.5e-10 m³/C, if that is more), for assumed scattering: in the main method, finer meshes and sheets moved about 4,000 metals' tensors at 0 K by a median 0.3%, about one in 100 by over 10%, and the worst by 56%. Our own sum over the triangles stands in for the orbits where the usual sheets failed, where ρλ differs over tenfold between directions, or where the tensors at 0 and 295 K lie very far apart. In PBEsol, VASP with BoltzTraP2 repeated 131 cells of up to 8 atoms within a median 2.5% for equal paths and 5% for equal times, though a tenth were over about 20% off, and the worst 73%. The finer settings moved the mean transverse magnetoresistance at 100 T nm by a median 0.3% of itself and up to 20%, where it's over 0.001%. HSE06's k-mesh is twice as coarse as the others', and neither it nor the phonons' meshes were tested.", "lab_check": "Our Hall coefficients missed their lab check, which was fixed beforehand for equal paths. In 15 nonmagnetic compounds at room temperature, two of them silicides and none an aluminide, the main method's differed from the measured ones by a median 59%, with one sign wrong, and 5 of 14 elements' signs were wrong too. For equal times the compounds' differed by 57%, with no sign wrong. With the phonons' own scattering they differed by 39%, with no sign wrong, in the 14 that gave a value. Most of the measurements are of films or were read off figures, and three doubtful ones were left out. Other studies of three of our worst misses, which we looked for only afterwards, differ from those used by up to tenfold and lie nearer to ours, so these figures may overstate our errors up to twofold.", "doubts": ["Some of these results are doubtful; see the notes after them."], "with_the_phonons'_scattering": "Its phonons weren't calculated, so its stability is unchecked too.", "Hall_coefficient_at_295_K_for_assumed_scattering_1e-10_m3_C": {"r²SCAN": {"equal_mean_free_paths": {"field along a": 1.42, "field along c": -0.39, "mean": 0.82}, "equal_relaxation_times": {"field along a": 2.88, "field along c": -1.17, "mean": 1.53}}, "PBEsol": {"equal_mean_free_paths": {"field along a": 1.2, "field along c": -0.542, "mean": 0.617}, "equal_relaxation_times": {"field along a": 2.64, "field along c": -1.19, "mean": 1.37}}, "LAK": {"equal_mean_free_paths": {"field along a": 1.43, "field along c": -0.151, "mean": 0.904}, "equal_relaxation_times": {"field along a": 2.85, "field along c": -1.03, "mean": 1.55}}, "HSE06": {"equal_mean_free_paths": {"field along a": 1.87, "field along c": -0.545, "mean": 1.07}, "equal_relaxation_times": {"field along a": 2.8, "field along c": -1.41, "mean": 1.39}}, "r²SCAN with spin–orbit coupling": {"equal_mean_free_paths": {"field along a": 1.42, "field along c": -0.426, "mean": 0.803}, "equal_relaxation_times": {"field along a": 2.92, "field along c": -1.25, "mean": 1.53}}}, "its_mean_for_equal_paths": {"sign": "All 5 methods with a value have it positive, though they share that assumption.", "range_across_methods_1e-10_m3_C": 0.453, "as_percent_of_their_mean_size": 54.0}, "from_that_mean": {"r²SCAN": {"sign": "as of holes", "Hall_density_1e22_per_cm3": 7.61, "Hall_density_per_atom": 1.55, "Hall_mobility_for_each_nm_of_path_cm2_V_s": 0.62}, "PBEsol": {"sign": "as of holes", "Hall_density_1e22_per_cm3": 10.1, "Hall_density_per_atom": 2.06, "Hall_mobility_for_each_nm_of_path_cm2_V_s": 0.486}, "LAK": {"sign": "as of holes", "Hall_density_1e22_per_cm3": 6.9, "Hall_density_per_atom": 1.4, "Hall_mobility_for_each_nm_of_path_cm2_V_s": 0.685}, "HSE06": {"sign": "as of holes", "Hall_density_1e22_per_cm3": 5.85, "Hall_density_per_atom": 1.19, "Hall_mobility_for_each_nm_of_path_cm2_V_s": 0.801}, "r²SCAN with spin–orbit coupling": {"sign": "as of holes", "Hall_density_1e22_per_cm3": 7.77, "Hall_density_per_atom": 1.58, "Hall_mobility_for_each_nm_of_path_cm2_V_s": 0.602}}, "by_band_in_r²SCAN_for_equal_paths": {"about": "The bands near the Fermi level, upwards in energy, but for those with next to no part. Two that a screw axis sticks together on a face of the zone count as one.", "bands": [{"percent_of_the_conductivity": 30.2, "part_of_the_mean_Hall_coefficient_1e-10_m3_C": 1.9}, {"percent_of_the_conductivity": 45.2, "part_of_the_mean_Hall_coefficient_1e-10_m3_C": -0.519}, {"percent_of_the_conductivity": 24.6, "part_of_the_mean_Hall_coefficient_1e-10_m3_C": -0.556}]}, "magnetoresistance": {"about": "The rise of the resistivity in a field, in % and to no finer than 0.001, for equal paths. It depends only on the field times the path. A mean is over fields and currents along x, y and z. These values have no lab check.", "transverse_mean": {"r²SCAN": {"100 T nm": 2.3, "1000 T nm": 52.0}, "PBEsol": {"100 T nm": 2.5, "1000 T nm": 57.0}, "LAK": {"100 T nm": 2.2, "1000 T nm": 51.0}, "HSE06": {"100 T nm": 2.1, "1000 T nm": 49.0}, "r²SCAN with spin–orbit coupling": {"100 T nm": 2.3, "1000 T nm": 51.0}}, "longitudinal_mean": {"r²SCAN": {"100 T nm": 0.85, "1000 T nm": 12.0}, "PBEsol": {"100 T nm": 1.0, "1000 T nm": 14.0}, "LAK": {"100 T nm": 0.91, "1000 T nm": 13.0}, "HSE06": {"100 T nm": 0.75, "1000 T nm": 11.0}, "r²SCAN with spin–orbit coupling": {"100 T nm": 0.76, "1000 T nm": 11.0}}, "in_r²SCAN_at_100_T_nm": {"field along x": {"current along x": 0.51, "current along y": 1.1, "current along z": 4.7}, "field along y": {"current along x": 1.1, "current along y": 0.51, "current along z": 4.7}, "field along z": {"current along x": 1.1, "current along y": 1.1, "current along z": 1.5}}}, "Fermi_surface": {"r²SCAN": {"rho_lambda_1e-16_ohm_m2": {"along a": 11.7, "along c": 17.9, "mean": 13.2}, "mean_speed_1e5_m_s": 5.04, "ballistic_conductance_1e15_S_m2": {"(001)": 0.435, "(100)": 0.598, "(110)": 0.611, "(101)": 0.593, "(111)": 0.603}}, "PBEsol": {"rho_lambda_1e-16_ohm_m2": {"along a": 11.3, "along c": 16.8, "mean": 12.7}, "mean_speed_1e5_m_s": 4.64, "ballistic_conductance_1e15_S_m2": {"(001)": 0.457, "(100)": 0.62, "(110)": 0.635, "(101)": 0.615, "(111)": 0.626}}, "LAK": {"rho_lambda_1e-16_ohm_m2": {"along a": 11.8, "along c": 17.2, "mean": 13.2}, "mean_speed_1e5_m_s": 5.16, "ballistic_conductance_1e15_S_m2": {"(001)": 0.449, "(100)": 0.594, "(110)": 0.607, "(101)": 0.591, "(111)": 0.6}}, "HSE06": {"rho_lambda_1e-16_ohm_m2": {"along a": 12.1, "along c": 16.7, "mean": 13.3}, "mean_speed_1e5_m_s": 6.68, "ballistic_conductance_1e15_S_m2": {"(001)": 0.456, "(100)": 0.579, "(110)": 0.597, "(101)": 0.584, "(111)": 0.592}}, "r²SCAN with spin–orbit coupling": {"rho_lambda_1e-16_ohm_m2": {"along a": 11.7, "along c": 18.3, "mean": 13.3}, "mean_speed_1e5_m_s": 4.98, "ballistic_conductance_1e15_S_m2": {"(001)": 0.428, "(100)": 0.593, "(110)": 0.607, "(101)": 0.588, "(111)": 0.599}}}, "at_0_K": {"Hall_coefficient_1e-10_m3_C": {"r²SCAN": {"equal_mean_free_paths": {"field along a": 1.54, "field along c": -0.04, "mean": 1.01}, "equal_relaxation_times": {"field along a": 2.8, "field along c": -1.12, "mean": 1.5}}}, "largest_change_of_a_component_with_finer_meshes_and_sheets_in_r²SCAN": {"equal_mean_free_paths": {"1e-10_m3_C": 0.006, "percent_of_the_largest_component": 0.4}, "equal_relaxation_times": {"1e-10_m3_C": 0.005, "percent_of_the_largest_component": 0.2}}}, "copper_calculated_likewise": {"Hall_coefficient_at_295_K_1e-10_m3_C": {"with_the_phonons'_scattering": {"r²SCAN": -0.399, "PBEsol": -0.389, "RPBE": -0.477}, "equal_mean_free_paths": {"r²SCAN": -0.357, "PBEsol": -0.358, "LAK": -0.35, "HSE06": -0.375}, "equal_relaxation_times": {"r²SCAN": -0.452, "PBEsol": -0.453, "LAK": -0.444, "HSE06": -0.472}}, "transverse_magnetoresistance_at_100_T_nm_percent": {"r²SCAN": 0.027, "PBEsol": 0.027, "LAK": 0.027, "HSE06": 0.028}}, "structure_in_r²SCAN": {"conventional_cell": {"lengths_A": [4.4667, 4.4667, 10.1822], "angles_deg": [90.0, 90.0, 90.0]}, "primitive_vectors_A": [[4.4667, 0.0, 0.0], [0.0, 4.4667, 0.0], [0.0, 0.0, 10.1822]], "fractional_sites": [["La", 0.5, 0.0, 0.2402], ["La", 0.0, 0.5, 0.7598], ["Ni", 0.0, 0.0, 0.0], ["Ni", 0.5, 0.5, 0.0], ["Ni", 0.5, 0.0, 0.6271], ["Ni", 0.0, 0.5, 0.3729], ["Sn", 0.0, 0.0, 0.5], ["Sn", 0.5, 0.5, 0.5], ["Sn", 0.5, 0.0, 0.8769], ["Sn", 0.0, 0.5, 0.1231]]}, "notes_on_the_results": {"doubts": ["In HSE06 the program warned of a possible lower state, with a gap or unpaired spins, though true metals can get that warning too. None was searched for."]}, "run_times": ["r²SCAN relaxation of the crystal, with a search for lower electronic states, in our DFT code (10 atoms): 222 s on 32 vCPUs (Intel Xeon).", "r²SCAN Fermi sheets at 295 K, with their orbits in a magnetic field, in our DFT code (10 atoms): 632 s on 16 vCPUs (AMD EPYC 9755).", "r²SCAN Fermi sheets at 0 K, with their orbits in a magnetic field, in our DFT code, 2 runs (10 atoms): 36 to 49 s each on 16 vCPUs (AMD EPYC).", "PBEsol Fermi sheets at 295 K, with their orbits in a magnetic field, in our DFT code, in which at least one calculation stopped for want of memory: 65 s on 16 vCPUs (AMD EPYC).", "PBEsol Fermi sheets at 295 K, with their orbits in a magnetic field, in our DFT code (10 atoms): 29 s on 16 vCPUs (AMD EPYC).", "LAK Fermi sheets at 295 K, with their orbits in a magnetic field, in our DFT code (10 atoms): 445 s on 16 vCPUs (Intel Xeon).", "HSE06 Fermi sheets at 295 K, with their orbits in a magnetic field, in our DFT code (10 atoms): 451 s on 16 vCPUs (AMD EPYC 9755).", "r²SCAN with spin–orbit coupling Fermi sheets at 295 K, with their orbits in a magnetic field, in our DFT code, in which at least one calculation stopped for want of memory: 331 s on 16 vCPUs (AMD EPYC).", "r²SCAN with spin–orbit coupling Fermi sheets at 295 K, with their orbits in a magnetic field, in our DFT code (10 atoms): 235 s on 16 vCPUs (Intel Xeon).", "PBEsol Fermi sheets at 295 K, for the sum over their triangles, in our DFT code, 2 runs (10 atoms): 26 to 189 s each on 16 vCPUs (AMD EPYC).", "r²SCAN with spin–orbit coupling Fermi sheets at 295 K, for the sum over their triangles, in our DFT code (10 atoms): 105 s on 16 vCPUs (AMD EPYC)."]}